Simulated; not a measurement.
{"formula": "Hf2TeS6", "space_group": "C2/m", "property": "one free layer's structure and bands, and the energy to peel it off the crystal", "method": {"name": "r²SCAN+rVV10, with HSE06 for the gap that is marked so", "program": "dft", "known_error": "In our tests its exfoliation energies lay within the wide scatter of measurements for three crystals and 35% under the one measurement for a fourth, the gaps of 11 monolayers were on average a fifth narrower than tunnelling spectra give on a substrate (which itself narrows them), and the ionisation energies of three dichalcogenides were within 0.15 eV of the usual values on a substrate, so that with the narrow gaps their affinities came out 0.4 to 0.6 eV too large, while wide-gap BN's ionisation energy was 1.5 eV too small. Those tests were all without HSE06."}, "notes": ["Here k is in the reciprocal vectors of the layer's cell.", "The layer's other figures leave out spin–orbit coupling.", "The shortest contact between the crystal's layers is S–S.", "The layer was relaxed with about 14 Å of vacuum between its images, keeping its symmetry, and wasn't tested for distortions or unstable vibrations. Its cell is converged to about 0.3% by its stress, with any steps made between relaxations in fixed cells.", "The space group and the ground state are the bulk crystal's, as are the sizes of the errors in the later notes, though their warnings about the method hold for the layer too.", "The remaining notes are on the crystal's structure and ground state.", "The gap in r²SCAN+rVV10 is typically 20 to 30% too narrow, by our tests."], "caution": "Some of these results are doubtful; see the notes after them.", "structure": {"free_layer": {"layer_group_in_its_standard_setting": "c2/m11", "cell": {"a": 3.676, "b": 9.853, "gamma": 100.75}, "columns": ["element", "x", "y", "height_Å"], "atoms": [["Hf", 0.3309, 0.6619, -0.004], ["Hf", 0.6691, 0.3381, 0.004], ["Te", 0.0, 0.0, 0.0], ["S", 0.5615, 0.1231, -1.481], ["S", 0.2226, 0.4452, -1.431], ["S", 0.8855, 0.771, -1.431], ["S", 0.1145, 0.229, 1.431], ["S", 0.7774, 0.5548, 1.431], ["S", 0.4385, 0.8769, 1.481]], "relaxed_in": "r²SCAN+rVV10"}, "bulk_crystal": {"cell": {"a": 16.123, "b": 3.676, "c": 7.354, "beta": 102.36}, "sites": [["Hf", "4i", 0.3307, 0, 0.6625], ["Te", "2a", 0, 0, 0], ["S", "4i", 0.1673, 0, 0.0951], ["S", "4i", 0.1698, 0, 0.5785], ["S", "4i", 0.4932, 0, 0.7389]], "relaxed_in": "r²SCAN+rVV10", "starting_structure": "a calculated one from the Alexandria database"}}, "values": {"exfoliation_energy_meV_per_Å2": 16.0, "exfoliation_energy_meV_per_atom": 63, "exfoliation_energy_from_a_better_stacking_meV_per_Å2": 17.3, "layer_band_gap_eV": 1.67, "layer_gap_is_direct": null, "layer_least_direct_gap_eV": 1.69, "layer_least_direct_gap_at": "k = (0, 0.5)", "layer_band_gap_hse06_eV": 2.1, "layer_band_gap_with_spin_orbit_eV": 1.67, "layer_ionisation_energy_eV": 6.46, "layer_electron_affinity_eV": 4.79, "layer_magnetic_order": "none", "layer_thickness_between_outermost_nuclei_Å": 2.96, "layer_strain_when_freed_percent": 0.0, "layer_spacing_in_the_crystal_Å": 5.98, "shortest_contact_between_layers_Å": 3.57}, "ground_state": {"method": "r²SCAN+rVV10", "program": "dft", "energy_above_hull_meV_per_atom": 71, "magnetic_order": "none"}, "notes_on_the_results": {"notes": ["By an estimate from runs of rigid layers, the crystal would gain 1.3 meV/Å² by sliding its layers to another stacking.", "The layer's gap comes out indirect, with its valence top at k = (0, 0.5) and its conduction bottom at Γ, but by under 0.1 eV, too little for the method to settle.", "In HSE06, by the DFT code, at the same positions and without spin–orbit coupling, the layer's gap is 2.10 eV, direct or nearly so. The crystal's gap in HSE06 is 1.75 eV.", "In the DFT code's r²SCAN+rVV10, the layer's gap is 1.67 eV with spin–orbit coupling and 1.67 eV without."]}, "run_times": {"this_property": ["r²SCAN+rVV10 single point, 12 runs (9 atoms): from 10 s (90 k-points) to 18 s (18 k-points, cell with vacuum) on 4 vCPUs (AMD EPYC), summing to 2.6 min.", "r²SCAN+rVV10 relaxation in a fixed cell, 3 runs (9 atoms, 18 k-points, cell with vacuum): from 7 s (3 steps) to 13 s (5 steps) on 16 vCPUs (AMD EPYC), summing to 32 s.", "r²SCAN+rVV10 single point with band energies, 6 runs (9 atoms, 18 k-points, cell with vacuum): from 8 s (bands at 35 k-points) to 14 s (bands at 24 k-points) on 16 vCPUs (AMD EPYC), summing to 64 s.", "HSE06 single point with band energies (9 atoms, 20 k-points, bands at 4 k-points): 29 s on 32 vCPUs (AMD EPYC).", "HSE06 single point with band energies (9 atoms, 80 k-points, bands at 4 k-points): 33 s on 16 vCPUs (AMD EPYC).", "r²SCAN+rVV10+SOC single point with band energies (9 atoms, 12 k-points, bands at 12 k-points): 14 s on 16 vCPUs (AMD EPYC).", "Together these used 64 vCPU-minutes."]}}